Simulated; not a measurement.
{"formula": "CdSiP2", "space_group": "I-42d", "property": "the elastic constants, and the bulk, shear and Young's moduli", "method": {"name": "small strains, starting from the crystal as relaxed in PBEsol", "program": "our DFT code", "run_in": "PBEsol", "as_run": ["Our DFT code strained the relaxed crystal, in PBEsol."], "in_general": "The cell is strained slightly along each independent direction, its atoms are relaxed, and the elastic constants are read from the stresses, in the ground state's own method and magnetic order. The moduli are Hill's means for a dense polycrystal at 0 K. They say how a perfect crystal gives at first, and nothing of when it yields or breaks. Our DFT code, VASP or ABINIT gives the forces and stresses, and our own scripts fit the constants to them. Outside our DFT code they also relax the atoms, and they correct VASP's stress for its cutoff."}, "notes": ["Our DFT code strained the relaxed crystal, in PBEsol."], "values": {"bulk_modulus_in_GPa": 83, "shear_modulus_in_GPa": 40, "Young's_modulus_in_GPa": 104}, "structure": {"cell": {"a": 5.644, "c": 10.497}, "sites": [["Cd", "4a", 0, 0, 0], ["Si", "4b", 0, 0, 0.5], ["P", "8d", 0.2927, 0.25, 0.125]], "relaxed_in": "PBEsol", "starting_structure": "a calculated one from the Open Quantum Materials Database"}, "notes_on_the_results": {"notes": ["Elastic constants in GPa (atoms relaxed under strains of about 1%, x along a and y in the plane of a and b): C₁₁ = 124, C₁₂ = 61.2, C₁₃ = 66.9, C₃₃ = 109, C₄₄ = 54.3, C₆₆ = 52.4.", "A polycrystal, by Hill's mean: bulk modulus 82.9 GPa, shear modulus 40.4 GPa, Young's modulus 104 GPa, Poisson's ratio 0.29."]}, "run_times": {"this_calculation": ["Our DFT code, PBEsol relaxation in a fixed cell for the elastic constants, 5 runs (8 atoms, 5×5×5 k-mesh): from 5 s (1 step) to 40 s (5 steps) on 4 vCPUs, summing to 2.1 min."]}}